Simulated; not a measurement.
{"formula": "CoSb2O3Br2", "space_group": "P-1", "property": "relaxed structure and formation energy", "method": {"name": "r²SCAN+U+rVV10 (U = 2.3 eV on Co)", "program": "dft", "known_error": "On oxides and halides with a U in our tests, it missed measured formation enthalpies by 0.03 eV per atom and volumes by 2% on average. Its competing phases and elements may have used any of our builds. Put on one zero, their energies agreed within 0.13 meV per atom in nine of ten, but about one magnetic run in fifty ended in another state."}, "notes": ["The values with spin–orbit coupling rest on a further run, with no atom moved and the spins started along c. All the others leave it out.", "The hull is built from a list of measured and predicted phases of these elements, in the same method. Most of those were relaxed by a learned potential and then loosely by DFT, which in a few left the potential's cell as it was.", "The energies of the metals with a U, and of O₂, F₂ and Cl₂, each have a shift that is fitted to measured formation enthalpies.", "A label such as Sb1 counts that element's sites, in the structure's order.", "Our list of phases has no other structure of this formula, so none was compared.", "Its gap is called direct or indirect in the zone of the magnetic cell, which is twice as large as the crystal's primitive cell and folds its bands.", "In our tests on oxides, the gap in r²SCAN with a U missed measured ones by 0.5 eV on average, and was about as often too wide as too narrow.", "r²SCAN+U+rVV10 can choose the wrong magnetic order, or give one to a crystal that really has none."], "caution": "Some of these results are doubtful; see the notes after them.", "values": {"formation_energy_eV_per_atom": -1.225, "energy_above_hull_meV_per_atom": 0, "band_gap_eV": 2.91, "gap_is_direct": false, "least_direct_gap_eV": 2.92, "density_g_per_cm3": 5.23, "volume_Å3_per_atom": 20.27, "magnetic_order": "antiferromagnetic", "kind_of_order_is_decided_in_this_method": true, "net_moment_μB_per_formula_unit": 0.0, "formation_energy_with_spin_orbit_eV_per_atom": -1.215, "band_gap_with_spin_orbit_eV": 2.85, "dimensions_of_bonding": 2, "is_polar": false, "nearest_neighbours_Å": {"Co–O": 2.0, "Sb–O": 2.01, "Co–Br": 2.53, "Sb–Br": 2.81}, "neighbours": {"Co": "4 O at 2.00 to 2.28 Å and 2 Br at 2.53 and 2.84 Å", "Sb1": "3 O (1 at 2.01, 1 at 2.03 and 1 at 2.04 Å), 3 Br (1 at 3.09, 1 at 3.28 and 1 at 3.45 Å) and 1 Sb at 3.19 Å", "Sb2": "3 O (1 at 2.02, 1 at 2.04 and 1 at 2.14 Å), 2 Br at 2.81 and 3.23 Å and 1 Co at 3.21 Å [2 more Br at 3.69 to 3.80 Å]", "O1": "2 Sb at 2.04 and 2.14 Å and 2 Co at 2.07 and 2.28 Å", "O2 and O3": "2 Sb at 2.01 to 2.04 Å and 1 Co at 2.00 to 2.06 Å", "Br1": "1 Co at 2.53 Å and 3 Sb (1 at 3.23, 1 at 3.28 and 1 at 3.45 Å)", "Br2": "2 Sb at 2.81 and 3.09 Å and 1 Co at 2.84 Å"}, "shortest_distances_of_other_pairs_Å": {"Co–Co": 3.38}, "lowest_mixture_of_other_formulas": [{"formula": "Sb8O11Br2", "space_group": "P-1", "share_of_atoms": 0.525, "formation_energy_eV_per_atom": -1.411, "structure_is_from": "the Materials Project"}, {"formula": "CoBr2", "space_group": "P-3m1", "share_of_atoms": 0.3, "formation_energy_eV_per_atom": -0.679, "structure_is_from": "the Materials Project"}, {"formula": "CoSb2O4", "space_group": "P4_2/m", "share_of_atoms": 0.175, "formation_energy_eV_per_atom": -1.435, "structure_is_from": "the Materials Project"}], "energy_above_that_mixture_meV_per_atom": -29}, "structure": {"cell": {"a": 5.28, "b": 8.001, "c": 7.845, "alpha": 88.71, "beta": 80.69, "gamma": 82.48}, "sites": [["Co", "2i", 0.0225, 0.288, 0.4846], ["Sb", "2i", 0.3988, 0.9735, 0.7002], ["Sb", "2i", 0.4284, 0.5273, 0.7086], ["O", "2i", 0.2653, 0.471, 0.4866], ["O", "2i", 0.2767, 0.7589, 0.6386], ["O", "2i", 0.2847, 0.0837, 0.4834], ["Br", "2i", 0.1519, 0.7809, 0.2055], ["Br", "2i", 0.2485, 0.297, 0.1309]], "relaxed_in": "r²SCAN+U+rVV10 (U = 2.3 eV on Co)", "before_relaxation": {"source": "a calculated one from the Materials Project", "space_group": "P-1", "cell": {"a": 5.297, "b": 8.17, "c": 8.563, "alpha": 87.38, "beta": 82.52, "gamma": 82.65}, "sites": [["Co", "2i", 0.0221, 0.2878, 0.4912], ["Sb", "2i", 0.4054, 0.9647, 0.6842], ["Sb", "2i", 0.4406, 0.5229, 0.6936], ["O", "2i", 0.2636, 0.4683, 0.4861], ["O", "2i", 0.2703, 0.7531, 0.6316], ["O", "2i", 0.2841, 0.0864, 0.4836], ["Br", "2i", 0.1427, 0.7823, 0.2261], ["Br", "2i", 0.2638, 0.2998, 0.142]]}}, "notes_on_the_results": {"notes": ["DFT reaches this structure both by itself and after a learned potential has taken the relaxation's first steps. No distortion of lower symmetry was looked for, except any that an order of spins or orbitals brings, so the crystal may be unstable against one.", "Through its 4 O and 2 Br, Co shares edges with 1 Co and 5 Sb, and corners with 3 Sb. Through its 3 O and 3 Br, Sb1 shares edges with 2 Co and 2 Sb, and corners with 2 Co and 4 Sb (Sb–Br–Sb 84 to 152°). Through its 3 O and 2 Br, Sb2 shares edges with 3 Co and 2 Sb, and corners with 1 Co and 2 Sb (Sb–Br–Sb 84 to 152°).", "The strongest bonds, judged by their lengths, form layers, and the shortest contact between those is Br–Br at 3.75 Å.", "The formation energy is relative to Co's fitted energy, rhombohedral Sb, O₂'s fitted energy and solid Br₂.", "Occupations of the d shells' natural orbitals, out of 1 for each spin, with U = 2.3 eV on Co: Co, majority 1.00 × 3, 0.99 × 2 and minority 0.99 × 2, 0.12, 0.10, 0.06.", "The electrons with a U may settle in several states, and this is the lowest that a search found in this cell."]}, "run_times": {"relaxation_and_ground_state": ["r²SCAN+U+rVV10 single point, 33 runs (spin-polarised): from 8 s (32 atoms, 12 k-points, light settings) to 25 s (32 atoms, 32 k-points, light settings) on 16 vCPUs (AMD EPYC), summing to 7.8 min.", "r²SCAN+U+rVV10 single point (16 atoms, 24 k-points, light settings): 11 s on 4 vCPUs (AMD EPYC).", "r²SCAN+U+rVV10 search for the lowest filling of the orbitals, 2 runs (16 atoms, 8 k-points, spin-polarised, light settings): 90 s to 1.8 min each on 4 vCPUs (AMD EPYC).", "r²SCAN+U+rVV10 search for the lowest filling of the orbitals (32 atoms, 6 k-points, spin-polarised, light settings): 28 s on 16 vCPUs (AMD EPYC).", "r²SCAN+U+rVV10 relaxation, 9 runs (spin-polarised): from 13 s (16 atoms, 24 k-points, 2 steps) to 1.7 min (32 atoms, 72 k-points, 5 steps) on 16 vCPUs (AMD EPYC), summing to 6.8 min.", "r²SCAN+U+rVV10 single point with band energies, 5 runs (32 atoms, spin-polarised): from 25 s (12 k-points, bands at 14 k-points) to 71 s (72 k-points, bands at 71 k-points) on 16 vCPUs (AMD EPYC), summing to 4.1 min.", "r²SCAN+U+rVV10+SOC single point with band energies (32 atoms, 12 k-points, bands at 14 k-points): 9.6 min on 16 vCPUs (AMD EPYC).", "Together these used 7.9 vCPU-hours."]}}